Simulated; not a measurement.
{"material": "amorphous P₅Te₄₉Se₄₆", "nominal_atomic_percent": {"P": 5.0, "Se": 46.0, "Te": 49.0}, "how_its_cells_were_made": "A learned potential (a NEP) cooled 6 melts of about 99 atoms (starting temperature 1200 K) at 0.7 K/ps, under 0.3 GPa, and another, PET-MAD, annealed them. VASP, in r²SCAN+rVV10 without spin, then relaxed each glass's atoms and volume at 0 K. The melts were cooled under a load, which was chosen to bring six trial glasses near their measured densities. So fast a quench leaves more disorder than a real glass has, and the composition may really crystallise or unmix.", "cell": "Number 3 of 6. One cell's values scatter about the glass's.", "atoms_in_the_cell": {"P": 4, "Se": 45, "Te": 48}, "structure": {"method": "A learned potential's quench, last relaxed in r²SCAN+rVV10 by our DFT code.", "cubic_cell_side_angstrom": 14.609, "positions_angstrom": {"P": [[0.35, 2.13, 0.54], [3.76, 8.34, 12.75], [7.2, 0.27, 13.89], [0.27, 12.37, 1.1]], "Se": [[0.97, 11.28, 13.85], [5.95, 12.06, 2.47], [1.23, 4.03, 14.37], [6.59, 12.83, 13.8], [11.61, 5.32, 4.1], [9.29, 0.55, 0.32], [1.79, 11.66, 2.62], [3.97, 3.47, 11.51], [5.7, 1.7, 0.0], [12.88, 11.48, 1.68], [8.09, 14.09, 5.79], [9.2, 2.91, 5.06], [7.34, 5.0, 7.82], [3.14, 9.65, 11.12], [14.04, 8.83, 10.66], [12.39, 11.6, 8.66], [13.52, 2.44, 2.22], [9.19, 11.45, 11.52], [14.29, 14.1, 7.22], [8.18, 1.02, 11.95], [1.93, 0.83, 1.28], [13.87, 3.08, 5.64], [9.94, 6.5, 2.93], [10.98, 3.77, 8.11], [9.39, 9.87, 0.46], [10.14, 7.11, 6.89], [9.74, 6.72, 10.31], [3.54, 9.91, 5.01], [9.47, 12.54, 2.4], [14.33, 8.08, 3.27], [1.99, 7.03, 13.18], [9.37, 8.1, 13.53], [12.51, 10.57, 6.5], [2.14, 2.07, 8.85], [7.43, 12.13, 8.65], [5.4, 7.05, 11.77], [3.32, 14.08, 10.24], [13.52, 1.36, 13.65], [6.37, 0.6, 10.49], [13.15, 6.4, 12.82], [13.98, 0.81, 9.97], [1.3, 7.75, 7.76], [5.52, 2.73, 9.89], [4.46, 9.22, 0.01], [5.68, 4.76, 5.04]], "Te": [[4.42, 10.02, 7.81], [12.43, 8.9, 1.75], [4.5, 14.03, 3.2], [0.22, 5.81, 1.81], [3.38, 12.37, 13.81], [6.58, 10.81, 4.61], [3.89, 13.09, 7.01], [11.75, 5.04, 10.19], [9.9, 4.18, 13.31], [7.66, 9.3, 11.93], [6.65, 5.56, 1.84], [6.97, 1.92, 5.79], [6.51, 8.35, 2.66], [11.99, 13.98, 4.21], [9.42, 10.95, 4.35], [6.57, 8.22, 7.6], [6.18, 1.55, 2.86], [9.37, 0.36, 3.71], [5.57, 11.06, 10.24], [10.32, 14.22, 8.73], [1.96, 6.04, 5.8], [7.83, 5.02, 10.34], [0.79, 1.83, 3.95], [14.42, 2.84, 11.58], [8.35, 7.23, 4.92], [11.93, 14.23, 10.97], [9.19, 2.09, 8.97], [8.77, 10.12, 7.84], [3.41, 3.84, 4.05], [10.6, 11.63, 13.63], [3.88, 7.65, 4.01], [12.39, 1.04, 6.39], [11.66, 9.55, 9.97], [2.09, 7.83, 1.1], [4.09, 4.7, 1.32], [5.47, 4.81, 13.13], [0.55, 4.13, 8.79], [9.14, 3.01, 1.04], [2.5, 0.02, 12.56], [12.09, 5.31, 0.22], [12.31, 7.34, 5.57], [3.19, 1.37, 6.57], [0.63, 12.94, 4.71], [2.16, 6.26, 9.64], [0.39, 10.46, 6.04], [4.65, 5.43, 7.38], [13.24, 9.02, 13.12], [1.86, 12.46, 8.71]]}}, "density": {"method": "The volume that VASP's r²SCAN+rVV10 gave after the learned potential's quench.", "known_error": "It was about 4% under the measured density in 32 chalcogenide glasses and films.", "g_per_cm3": 5.22}, "thermal_conductivity": {"method": "Calculated by the harmonic theory of Allen and Feldman, in r²SCAN+rVV10 without spin, by our plane-wave PAW DFT code. That relaxed the cell's atoms again at its volume, to 0.003 eV/Å, and found its force constants by perturbation theory, at 300 eV and Γ. They were interpolated to 4×4×4 wavevectors. The long-ranged forces of the Born charges are left out in this cell, where the filled and empty levels at that k-point, which may be a defect's, lie within 0.5 eV, and the levels there are smeared by 0.05 eV. A mode's diffusivity sums its couplings to the others by the heat flux, and we gave that sum's delta function a Gaussian's standard deviation of 0.31 meV, which is four spacings of the lower half of the modes. The modes have Bose–Einstein statistics, and the structure is frozen at every temperature. Anharmonicity, the long free paths of sound waves, any electrons' heat and a film's interfaces are left out.", "known_error": "It usually reads low, and it failed its check on changes. For about 35 chalcogenide glasses and films at room temperature, it gave a median of about 0.75 of the measured value, and 0.6 to 1.15 for eight in ten. Most bulk selenides read about 0.7, as did Ge₂Sb₂Te₅, the best-measured film, while one laboratory's films and two Te-rich glasses mostly read high. It followed the changes among bulk Ge–Ga–Se glasses, but among like tellurides it did worse than assuming none. Other temperatures are unchecked, and many such glasses soften or crystallise below 600 K.", "cautions": ["Some of these results are doubtful; see the notes after them."], "at_300_k_w_per_m_k": 0.137, "along_x_y_and_z_at_300_k_w_per_m_k": [0.125, 0.14, 0.147], "by_temperature_w_per_m_k": {"100 K": 0.13, "150 K": 0.134, "200 K": 0.136, "250 K": 0.137, "300 K": 0.137, "400 K": 0.138, "500 K": 0.138, "600 K": 0.138}, "notes_on_the_results": {"cautions": ["In this cell, some interpolated modes away from Γ are imaginary, and are left out."]}}, "run_times": ["r²SCAN+rVV10 relaxation, perturbation theory and Allen–Feldman sums in our DFT code (97 atoms): 1,244 s on 16 vCPUs (AMD EPYC)."]}